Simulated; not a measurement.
{"film": "Ir", "face": "Ir(111)", "precursor": "Ir(Me-amd)(CO)2", "co_reactants": ["NH3"], "abbreviations": {"HMe-amd": "N,N'-dimethylacetamidine, C4H10N2", "Me-amd": "N,N'-dimethylacetamidinate, C4H9N2"}, "about": "A calculated cycle of thermal atomic layer deposition (ALD), in growth on one face of the film itself, so it says nothing of nucleation on another material. Its values are calculated, and use a measurement only where they say so. The precursor and the process may never have been tried, and volatility wasn't calculated. * marks an adsorbed species, (g) a gas and (s) a solid. Formulas show which atoms are joined, and no multiple bonds.", "caveat": "In rev-vdW-DF2's tests of this slab with Cl, CO and an adatom, a finer k-mesh than the energies' moved an energy of adsorption by up to 0.02 eV (1.0%), a wider cell (where the site was the same) by 0.05 eV (2.3%), and more held layers by 0.06 eV (2.9%), where the percentages are of those energies' mean size.", "series": ["Thermal ALD on Ir(111) with NH3, in which the metal's precursor changes", "Thermal ALD on Ir(111) from Ir(Me-amd)(CO)2, in which the co-reactant changes", "Thermal ALD from Ir(Me-amd)(CO)2 and NH3, in which the film or its face changes"], "conditions": "Ir(Me-amd)(CO)2 at 10 Pa for 2 s, then NH3 at 100 Pa for 10 s, each followed by 5 s in vacuum.", "method": {"slab": "The slab was cut from the crystal at rev-vdW-DF2's lattice (a = 3.859 Å), and is 11.1 Å thick, with its lowest 67% of atoms held.", "dft": "Plane-wave PAW DFT in our DFT code. Each adsorbed fragment and each step was calculated alone on a slab about 11 to 14 Å wide. Learned potentials proposed poses and paths, and rev-vdW-DF2 gave the structures and the adsorbates' harmonic vibrations. r²SCAN+rVV10, optB88-vdW and RPBE are single points on those. optB88-vdW is close kin to rev-vdW-DF2, so their agreement shows little. RPBE has no dispersion, and can leave a molecule unbound on those structures, which acts as a false barrier to its landing, so its kinetics means little for bulky precursors.", "network": "The steps were listed by rule: the loss of each ligand, the scissions of small fragments, chosen transfers of H and of ligands, and the ways to volatile products. A step outside that list may be faster. A metal complex or silane that any of our cycles doses is taken only in the pose in which it lands, even where a step makes it on the face. Some have a form that is lower by 0.2 to about 2 eV, so such a step can be far too slow. A larger ligand breaks down only by the one or two routes that a rough search with the learned potential PET-MAD found easiest, and takes H in one order. That choice matters: for one Ru precursor, adding other cycles' carbon fragments cut the growth 7 to 600 times, and the precursor's own deposition thousands of times.", "rates": "Harmonic transition-state theory, on the adsorbates' own modes less a saddle's lowest, with those under 50 cm⁻¹ raised to that, and ideal gases with their full entropy. There's no tunnelling, and equivalent paths count once. Diffusion and a molecule's landing in its adsorbed state are assumed to have no barrier. An atom joins or leaves a solid, with no barrier, as a bare adatom. On a flat face a lone one usually lies well above the solid, so the last ligand may leave more easily at a real step or island. A metal atom can also do so with one of the face's O, as at a kink, and in a further run with one halogen. Either can give etching, which may or may not be real. Where DFT's layers of a compound film's own elements, or of Al or Zn, gather into islands, atoms also pass straight between those and the solids, which can speed etching as well as growth, though a step's values are a lone adatom's. Other atoms first have to leave theirs.", "simulation": "Our own mean-field rate equations, with 15 sites a nm² and nothing fitted to measurements, ran from the clean face for up to 100 cycles. Residues can go on building up for thousands, so even a growth that isn't marked as still changing may later fall, or stop. By-products never return, one with a metal, Si or B but no C or H leaves no faster than its vapour pressure in that functional allows (where it isn't also a reactant, and the calculated solids and 100 Pa of O2 can make it up; RPBE's is often many powers of ten above the others', and can give false etching), and the face keeps its structure. In a cycle, residues stay on top and block the face, and a solid that their chemical potentials favour is only noted. The precursor was also run by itself, on the steps that all its cycles on this face share, and once more with its metal's carbides, nitrides, oxides and phosphides free to grow and one atomic layer of the film within reach. Any carbon of its own can also become graphite, with no barrier, in a third such run, and in no other. In those three its own O, and its N except on a nitride, are crowded as its other fragments are. No other solid has a surface of its own, so the model can miss the growth of an oxide that ends a real window. The cycles ended sooner only where they repeated exactly, or were very slow to integrate. Any others are marked as still changing if their deposit varied by over 5% plus 0.005 atoms a nm² in the last 30, unless they swing. A swing's mean can depend on the time steps. Bare foreign adatoms that are under 1e-20 a site name no solid, unless the face also holds islands of them, or bare carbon chains.", "crowding": "A fragment's binding weakens as in DFT's layers of it, or of one with the same two or more atoms other than H, and steeply beyond the densest, which a small cell can make too sharp for a large ligand. Any other, and NH3, is raised by the layer's spreading pressure times its van der Waals footprint, and if it's volatile by at most its binding. Any attraction in DFT's layers is left out, unless single atoms gather into islands. A gas with a calculated vapour pressure counts as volatile above 1e-4 Pa, a sharp switch that can itself start or stop the growth. Only this cycle's own layers lend their curves, so another cycle on this face may crowd the same fragment differently. A molecule that may lie on top of the layer takes almost no room, so one that evaporates slowly can pile up past a layer. A metal complex's saddle is raised as its reactants are, and any other by the mean of its two sides. There are no hydrogen bonds between unlike species, so NH3 and H2O are hindered too much. In 5678 of our rev-vdW-DF2 calculations of a fragment or a saddle in a layer of another, made after this rule was chosen, the mean rise was 0.52 eV, and 0.80 eV by this rule, whose mean error was 0.50 eV (77% of the rises' mean size). 40% of those layers were of O, CO, Cl or F, and 75% on pure metals. A full layer can jam, since a step's products need their whole size in it, which can give a false lack of growth. Growth can be very sensitive to those sizes: making one residue 7% smaller cut one cycle's a hundredfold, and giving fragments that differ only in H their own sizes, in place of one, moved some onsets by over 200 K, in several functionals alike. The model also assumes that H crowds only H, that bare metal atoms crowd only each other, that a co-reactant's own O, N, halogen, Si, B, Al or Zn species crowd only each other (but for O beside a halide or oxide precursor), and that all the rest crowd each other. In DFT's layers those groups do crowd each other. The assumption stands in for a real layer's defects and for reactions on top of it, so the groups' amounts can add up to more than a real face holds. One further run has a single group. Where a layer was calculated in two cells, and its lone fragment binds more strongly in the wider one than in the narrower, that gain is left out, as is any smaller repulsion."}, "checks_against_measurements": ["This model missed our pass mark against published processes (70% of each outcome right, and temperatures within 50 K, better than guessing their median and 75% in order). So did an earlier version, whose cases guided its changes. It ran at its own doses, on flat faces, and is fitted to no case, but wasn't built blind to any. Growth counted, self-limited or not, at any temperature that the paper tried, unless one foreign solid stayed favoured. The figures are rev-vdW-DF2's. Its new cases are too few for a pass. Of 6 processes that grew the metal, it grew it in 3, but all of those are just old cases with one more dose. In 6 that grew an oxide or a nitride, it grew no metal, but nothing else either. For 7 precursors, its temperatures of decomposition were a mean 219 K from the published ones (42% of the absolute temperature; +162 K with its sign), or 120 K (23%; +40 K) if their carbon can become graphite, against 85 K for guessing their median. Many of the published ones are only upper bounds, and one is disputed. On the old cases, which are no test of the changes, it grew the metal in 19 of the 24 that did (RPBE in 4, and rev-vdW-DF2 in 2 if every adsorbate crowds every other), and wrongly in 3 of the 11 that didn't. It was off by 78 K (16%; +58 K) in 18 lowest reported temperatures of growth, against 47 K for guessing, and by 267 K (50%; +255 K) in 8 of decomposition, or 126 K (24%; +37 K) with graphite, against 86 K. Temperatures outside 50 to 650 °C count as those ends, and without graphite 9 of the 15 precursors didn't decompose below 650 °C. Most of the processes that grew the metal burn the ligands of Ru, Rh or Ir, and none confirms the model's growth from a chloride, or of a silicide or an aluminide.", "Against the tabulated enthalpies of 26 whole reactions of 12 precursors (halides, carbonyls and RuO₄), for each molecule of precursor, the mean absolute error was 1.57 eV (47% of the mean size) in rev-vdW-DF2, 1.59 (47%) in r²SCAN+rVV10, 1.94 (57%) in optB88-vdW and 1.76 (52%) in RPBE. Every one was too far uphill in every method, so the methods' spread doesn't show this error. VASP repeated three of them in all but RPBE, and was a further 0.05 to 0.36 eV uphill (2% to 13% of the error). In rev-vdW-DF2, 93 differences between them of over 0.3 eV (5.1 on average) were 15% off, and 95% had the right sign. So rev-vdW-DF2 missed our pass mark (0.5 eV and 15%). For 3 that burn two precursors' ligands, the mean absolute error was 5.53 eV (8.9% of the mean size) in rev-vdW-DF2, 4.46 (7.1%) in r²SCAN+rVV10, 5.67 (9.1%) in optB88-vdW and 4.88 (7.8%) in RPBE. So rev-vdW-DF2 missed our pass mark (the same).", "Against 15 barriers of small molecules on Ru, Rh, Ir and NiAl, derived from measurements (three are those of functionals that match molecular beams, one of them RPBE), the mean absolute error was 0.41 eV (46% of the mean size) in rev-vdW-DF2, 0.50 (55%) in r²SCAN+rVV10, 0.35 (39%) in optB88-vdW and 0.16 (18%) in RPBE. On average rev-vdW-DF2 put the 7 from the gas 0.56 eV (77%) too low, the 5 splittings on the surface 0.29 eV (31%) too low and the 3 recombinations 0.28 eV (22%) too high. In rev-vdW-DF2, 29 differences between them of over 0.2 eV (0.87 on average) were 58% off, and 86% had the right sign. So rev-vdW-DF2 missed our pass mark (0.2 eV and 25%, with differences under 50% off and 85% right in sign). RPBE met it. Trends between faces are barely tested. No measured case had a halogen, a precursor or a large ligand, or was on Mo or a silicide.", "Against 9 binding energies of H, O and small molecules on Ru, Rh and Ir, derived from measurements, the mean absolute error was 0.33 eV (29% of the mean size) in rev-vdW-DF2, 0.49 (43%) in r²SCAN+rVV10, 0.33 (29%) in optB88-vdW and 0.29 (25%) in RPBE. In rev-vdW-DF2, all of them were too strong. RPBE's error is mostly that of NH₃ and two alkanes, which it binds too weakly or not at all. In rev-vdW-DF2, 7 differences between them of over 0.2 eV (0.61 on average) were 25% off, and 100% had the right sign. So rev-vdW-DF2 missed our pass mark (0.2 eV and 25%, with differences under 50% off and 85% right in sign). Trends between faces are barely tested. No measured case had a halogen, a precursor or a large ligand, or was on Mo or a compound."], "this_network": {"fragments": 87, "steps": {"with a saddle": 143, "with an estimated top": 1}, "layers": 17}, "how_steps_are_given": "Each functional's list is the reaction energy and the barrier (electronic, in eV), and log10 of the rate constant per second at 200, 300 and 400 °C. All are for the bare face, and count from reactants that lie apart, so crowding changes them. A rate is the constant times each reactant's coverage, and a landing's is for one site at its dose's pressure. The bonds and the prefactor are rev-vdW-DF2's, and the prefactor goes with the electronic barrier at 300 °C. The lists of fastest steps rank only scissions, chosen transfers and desorption, and not additions or most other reverse steps, which may be faster.", "cycle": {"simulation": "rev-vdW-DF2's at 300 °C", "outcome": "self-limited growth", "its last cycle's balance for each Ir atom, to two figures, without traces but with side reactions, which an endless supply of gas can make huge": "Ir(Me-amd)(CO)2(g) + 0.43 NH3(g) → Ir(s) + 0.61 CH3NC(CH3)NCH2(g) + 0.39 CH3CN(g) + 0.78 HCN(g) + 2 CO(g) + 1.7 H2(g)", "route": "One closed route along that cycle's net flows, for one unit of Ir. Others run beside it, so its net reaction needn't be the balance. On balance this route takes up no NH3.", "net": {"reaction": "Ir(Me-amd)(CO)2(g) → Ir(s) + CH3NC(CH3)NCH2(g) + 2 CO(g) + 1/2 H2(g)", "electronic energy, and free energy at 200, 300 and 400 °C with each gas at 1 bar, in eV": {"rev-vdW-DF2": [2.55, 0.64, 0.3, -0.04], "r²SCAN+rVV10": [2.72, 0.8, 0.46, 0.12], "optB88-vdW": [2.55, 0.63, 0.29, -0.05], "RPBE": [2.53, 0.61, 0.27, -0.07]}, "agreement": "The functionals agree on the sign at 300 °C, where they differ by up to 0.19 eV, or 58% of its mean size.", "by_other_methods": {"about": "Enthalpy at 298 K, partly from measurement. The gases and the solid's free atoms are in each method, in Gaussians, with rev-vdW-DF2's vibrations. The atoms condense by their elements' measured enthalpies of sublimation (CRC Handbook, 2000), and a compound forms from its elements in rev-vdW-DF2. It has no spin–orbit coupling, whose lowering of a heavy atom would put deposition further downhill. No rate or simulation uses it. Against the tabulated enthalpies of 12 reductions of gaseous halides and oxides by H₂, the mean absolute error was 0.46 eV (20% of the mean size) in ωB97M-V, 0.55 (23%) in ωB97M(2) and 0.35 (15%) in CCSD(T). So ωB97M-V missed our pass mark (0.5 eV and 15%). On the 26 reactions by which the slabs' methods were checked, the mean absolute error was 0.72 eV (21% of the mean size) in ωB97M-V, 0.85 (25%) in ωB97M(2) and 0.32 (9.4%) in CCSD(T). On the 3 that burn ligands, the mean absolute error was 1.68 eV (2.7% of the mean size) in ωB97M-V, 1.68 (2.7%) in ωB97M(2) and 0.32 (2.1%) in CCSD(T) (on the 1 that gave a value). No scored case had Rh or Ir.", "enthalpy_at_25_°C_eV": {"CCSD(T)": 2.01, "ωB97M-V": 1.7, "ωB97M(2)": 2.52}}}, "doses": [{"dose": "Ir(Me-amd)(CO)2", "sum": "Ir(Me-amd)(CO)2(g) → Ir(s) + CH3NC(CH3)NCH2(g) + 2 CO(g) + 1/2 H2(g)", "steps": [{"step": "Ir(Me-amd)(CO)2(g) → Ir(Me-amd)(CO)2*", "rev-vdW-DF2": [-3.39, 0.0, 3.6, 3.6, 3.6], "r²SCAN+rVV10": [-3.96, 0.0, 3.6, 3.6, 3.6], "optB88-vdW": [-3.36, 0.0, 3.6, 3.6, 3.6], "RPBE": [-1.46, 0.0, 3.6, 3.6, 3.6]}, {"step": "Ir(Me-amd)(CO)2* → Ir(Me-amd)(CO)* + CO*", "rev-vdW-DF2": [-0.36, 0.07, 8.9, 9.0, 9.0], "r²SCAN+rVV10": [-0.52, 0.0, 10.0, 9.9, 9.8], "optB88-vdW": [-0.37, 0.14, 8.1, 8.3, 8.4], "RPBE": [0.11, 0.82, 0.9, 2.3, 3.4], "bonds_at_the_saddle": "Ir–C 2.39 Å", "log10_prefactor": 9.5}, {"step": "Ir(Me-amd)(CO)* → Ir(Me-amd)* + CO*", "rev-vdW-DF2": [0.04, 0.57, 8.9, 9.9, 10.7], "r²SCAN+rVV10": [0.1, 0.67, 7.8, 9.1, 10.0], "optB88-vdW": [0.02, 0.54, 9.3, 10.3, 11.0], "RPBE": [-0.7, 0.0, 13.0, 13.1, 13.1], "bonds_at_the_saddle": "Ir–C 2.47 Å", "log10_prefactor": 15.0}, {"step": "Ir(Me-amd)* → Ir* + Me-amd*", "rev-vdW-DF2": [0.26, 0.58, 4.8, 5.9, 6.6], "r²SCAN+rVV10": [0.22, 0.55, 5.0, 6.0, 6.8], "optB88-vdW": [0.27, 0.55, 5.0, 6.0, 6.8], "RPBE": [0.82, 1.25, -2.4, -0.1, 1.6], "bonds_at_the_saddle": "Ir–N 2.60 Å", "log10_prefactor": 10.9}, {"step": "Me-amd* → CH3NC(CH3)NCH2* + H*", "rev-vdW-DF2": [-0.35, 0.68, 7.0, 8.0, 8.8], "r²SCAN+rVV10": [-0.44, 0.63, 7.5, 8.5, 9.2], "optB88-vdW": [-0.25, 0.82, 5.5, 6.8, 7.7], "RPBE": [-0.11, 0.92, 4.4, 5.9, 7.0], "bonds_at_the_saddle": "C–H 1.41 Å", "log10_prefactor": 14.0}, {"step": "CH3NC(CH3)NCH2* → CH3NC(CH3)NCH2(g)", "rev-vdW-DF2": [3.32, 3.32, -14.9, -9.0, -4.8], "r²SCAN+rVV10": [3.77, 3.77, -19.8, -13.0, -8.2], "optB88-vdW": [3.23, 3.23, -13.9, -8.1, -4.1], "RPBE": [1.62, 1.62, 3.2, 6.0, 8.0], "log10_prefactor": 20.2}, {"step": "CO* → CO(g)", "times": "2", "rev-vdW-DF2": [2.18, 2.18, -6.5, -2.7, 0.0], "r²SCAN+rVV10": [2.43, 2.43, -9.2, -4.8, -1.8], "optB88-vdW": [2.13, 2.13, -6.0, -2.3, 0.4], "RPBE": [1.8, 1.8, -2.5, 0.7, 2.9], "log10_prefactor": 16.5}, {"step": "2 H* → H2*", "times": "1/2", "rev-vdW-DF2": [0.96, 1.01, 4.0, 6.0, 7.3], "r²SCAN+rVV10": [1.18, 1.19, 2.2, 4.4, 6.0], "optB88-vdW": [0.88, 0.95, 4.7, 6.5, 7.8], "RPBE": [0.77, 0.93, 4.9, 6.7, 7.9], "bonds_at_the_saddle": "H–H 0.76 Å", "log10_prefactor": 14.9}, {"step": "H2* → H2(g)", "times": "1/2", "rev-vdW-DF2": [0.05, 0.05, 11.1, 11.0, 11.0], "r²SCAN+rVV10": [0.06, 0.06, 11.0, 10.9, 10.9], "optB88-vdW": [0.06, 0.06, 11.0, 10.9, 10.9], "RPBE": [-0.02, 0.0, 11.8, 11.6, 11.5], "log10_prefactor": 11.4}, {"step": "Ir* → Ir(s)", "reaction_energy_eV": {"rev-vdW-DF2": -1.83, "r²SCAN+rVV10": -1.93, "optB88-vdW": -1.73, "RPBE": -1.72}}]}]}, "competing_reactions": {"fastest_steps_of_each_reactant_and_ligand": {"Ir(Me-amd)(CO)2*": [{"step": "Ir(Me-amd)(CO)2* → Ir(Me-amd)(CO)* + CO*", "values": "as above"}, {"step": "Ir(Me-amd)(CO)2* → Ir(CO)2* + Me-amd*", "note": "Its top is the highest of several saddles.", "rev-vdW-DF2": [-0.12, 0.31, 7.0, 7.6, 8.0], "r²SCAN+rVV10": [-0.17, 0.24, 7.7, 8.2, 8.5], "optB88-vdW": [-0.16, 0.33, 6.8, 7.4, 7.9], "RPBE": [-0.07, 0.81, 1.7, 3.2, 4.3], "bonds_at_the_saddle": "Ir–N 2.21 Å", "log10_prefactor": 10.3}, {"step": "Ir(Me-amd)(CO)2* → Ir(CH3NC(CH3)NCH2)(CO)2* + H*", "rev-vdW-DF2": [-0.35, 0.47, 6.1, 6.7, 7.1], "r²SCAN+rVV10": [-0.49, 0.4, 6.9, 7.3, 7.6], "optB88-vdW": [-0.21, 0.52, 5.6, 6.3, 6.8], "RPBE": [0.4, 1.27, -2.5, -0.4, 1.1], "bonds_at_the_saddle": "C–H 1.64 Å", "log10_prefactor": 10.8}, {"step": "Ir(Me-amd)(CO)2* → Ir(Me-amd)(CO)2(g)", "rev-vdW-DF2": [3.39, 3.39, -16.7, -10.5, -6.2], "r²SCAN+rVV10": [3.96, 3.96, -22.7, -15.5, -10.4], "optB88-vdW": [3.36, 3.36, -16.3, -10.2, -6.0], "RPBE": [1.46, 1.46, 3.9, 6.5, 8.3], "log10_prefactor": 19.3}], "NH3*": [{"step": "NH3* → NH3(g)", "rev-vdW-DF2": [1.3, 1.3, 2.8, 4.9, 6.5], "r²SCAN+rVV10": [1.48, 1.48, 0.9, 3.4, 5.2], "optB88-vdW": [1.28, 1.28, 3.1, 5.2, 6.7], "RPBE": [0.74, 0.74, 8.8, 9.9, 10.7], "log10_prefactor": 16.4}, {"step": "NH3* + O* → NH2* + OH*", "rev-vdW-DF2": [0.56, 1.03, 2.9, 4.5, 5.7], "r²SCAN+rVV10": [0.54, 1.13, 1.8, 3.6, 4.9], "optB88-vdW": [0.59, 1.02, 3.0, 4.6, 5.8], "RPBE": [0.64, 0.96, 3.6, 5.1, 6.2], "bonds_at_the_saddle": "N–H 1.41 Å, H–O 1.12 Å", "log10_prefactor": 13.6}, {"step": "Me-amd* + NH3* → HMe-amd* + NH2*", "rev-vdW-DF2": [0.44, 0.85, 3.0, 4.3, 5.2], "r²SCAN+rVV10": [0.42, 0.9, 2.5, 3.9, 4.8], "optB88-vdW": [0.54, 0.93, 2.2, 3.6, 4.6], "RPBE": [0.88, 1.29, -1.6, 0.4, 1.9], "bonds_at_the_saddle": "N–H 1.40 Å, N–H 1.24 Å", "log10_prefactor": 11.8}, {"step": "NH3* → NH2* + H*", "rev-vdW-DF2": [0.3, 1.32, 0.7, 2.7, 4.2], "r²SCAN+rVV10": [0.25, 1.41, -0.3, 2.0, 3.6], "optB88-vdW": [0.33, 1.33, 0.5, 2.6, 4.1], "RPBE": [0.44, 1.38, 0.0, 2.2, 3.8], "bonds_at_the_saddle": "N–H 1.66 Å", "log10_prefactor": 14.3}], "Me-amd*": [{"step": "Me-amd* → CH3NC(CH3)NCH2* + H*", "values": "as above"}, {"step": "Me-amd* + NH3* → HMe-amd* + NH2*", "values": "as above"}], "CO*": [{"step": "CO* → CO(g)", "values": "as above"}, {"step": "CO* → C* + O*", "rev-vdW-DF2": [1.25, 3.12, -20.5, -14.8, -10.8], "r²SCAN+rVV10": [1.18, 3.24, -21.8, -15.9, -11.8], "optB88-vdW": [1.36, 3.23, -21.7, -15.8, -11.7], "RPBE": [1.66, 3.49, -24.5, -18.1, -13.6], "bonds_at_the_saddle": "C–O 1.82 Å", "log10_prefactor": 12.6}]}, "the_precursor_alone": {"about": "One dose and purge of the precursor on the clean face at 400 °C, in rev-vdW-DF2's simulation.", "gases_given_off_less_taken_up_per_nm2": {"CO(g)": 350, "Ir(Me-amd)(CO)2(g)": -180, "H2(g)": 150, "CH3NC(CH3)NCH2(g)": 140, "HCN(g)": 39, "CH3CN(g)": 38, "C2H2(g)": 16}, "left_on_each_nm2": {"C*": 3.0, "CH*": 1.3, "C2*": 1.0, "CHC*": 0.31}, "one_of_its_routes": "Ir(Me-amd)(CO)2(g) → Ir(s) + CH3NC(CH3)NCH2(g) + 2 CO(g) + 1/2 H2(g)", "steps": [{"step": "Ir(Me-amd)(CO)2(g) → Ir(Me-amd)(CO)2*", "values": "as above"}, {"step": "Ir(Me-amd)(CO)2* → Ir(Me-amd)(CO)* + CO*", "values": "as above"}, {"step": "Ir(Me-amd)(CO)* → Ir(Me-amd)* + CO*", "values": "as above"}, {"step": "Ir(Me-amd)* → Ir* + Me-amd*", "values": "as above"}, {"step": "Me-amd* → CH3NC(CH3)NCH2* + H*", "values": "as above"}, {"step": "CH3NC(CH3)NCH2* → CH3NC(CH3)NCH2(g)", "values": "as above"}, {"step": "CO* → CO(g)", "times": "2", "values": "as above"}, {"step": "2 H* → H2*", "times": "1/2", "values": "as above"}, {"step": "H2* → H2(g)", "times": "1/2", "values": "as above"}, {"step": "Ir* → Ir(s)", "values": "as above"}]}, "by_thermodynamics": {"about": "Each reactant's most favourable overall reaction by itself or with the film, whatever its rate, among the calculated solids and this network's gases, by rev-vdW-DF2's free energy at 300 °C.", "Ir(Me-amd)(CO)2": {"reaction": "Ir(Me-amd)(CO)2(g) → Ir(s) + 11/4 C(s) + CO2(g) + N2(g) + 9/4 CH4(g)", "electronic energy, and free energy at 200, 300 and 400 °C with each gas at 1 bar, in eV": {"rev-vdW-DF2": [-2.71, -4.66, -5.02, -5.37], "r²SCAN+rVV10": [-2.84, -4.79, -5.15, -5.5], "optB88-vdW": [-2.67, -4.62, -4.98, -5.33], "RPBE": [-2.54, -4.49, -4.85, -5.2]}, "agreement": "The functionals agree on the sign at 300 °C, where they differ by up to 0.30 eV, or 6% of its mean size."}, "NH3": {"reaction": "NH3(g) → 3/2 H2(g) + 1/2 N2(g)", "electronic energy, and free energy at 200, 300 and 400 °C with each gas at 1 bar, in eV": {"rev-vdW-DF2": [0.84, -0.01, -0.12, -0.24], "r²SCAN+rVV10": [0.99, 0.14, 0.03, -0.09], "optB88-vdW": [0.77, -0.08, -0.19, -0.31], "RPBE": [0.8, -0.05, -0.16, -0.28]}, "agreement": "The functionals disagree on the sign at 300 °C, where they differ by up to 0.22 eV, or 176% of its mean size."}}, "decomposition_in_the_gas": {"method": "Single points in Gaussian bases in our DFT code, on PBE0-D3(BJ) structures, for the single steps that a search with the learned potential OrbMol-v2 found likeliest. Saddles have transition-state theory's rates, and bonds that break without one a ceiling, from rejoining at every collision. The rates are for 10 Pa of the vapour in 100 Pa of N2, and are forward ones alone, so less is lost where the products rejoin. Surfaces, chains and routes of several steps aren't counted, and can be far faster. Against 5 measured rates of silanes' and aluminium alkyls' eliminations at high pressure, the rates were off by a mean factor of 18.1 in ωB97M-V, 19.8 in PBE0-D3(BJ) and 86.0 in r²SCAN-D4. As free-energy barriers, in ωB97M-V, 8 differences between them of over 0.2 eV (0.68 on average) were 29% off, and 100% had the right sign. So ωB97M-V missed our pass mark (tenfold, with differences under 50% off and 85% right in sign). No transition metal's rate was checked, nor the slowing at low pressure. These rates aren't in the simulation.", "Ir(Me-amd)(CO)2": {"fastest_at_400_°C": "Ir(Me-amd)(CO)2 → Ir(Me-amd)(CO) + CO", "log10 of a ceiling on the calculated channels' forward rate per second at 200, 300 and 400 °C": {"ωB97M-V": [-10.6, -5.5, -1.9], "PBE0-D3(BJ)": [-13.8, -8.2, -4.2], "r²SCAN-D4": [-14.9, -9.1, -5.0], "ωB97M(2)": [-12.5, -7.1, -3.3], "CCSD(T)": [-11.4, -6.2, -2.5]}}, "NH3": {"fastest_at_400_°C": "NH3 → NH2 + H", "log10 of a ceiling on the calculated channels' forward rate per second at 200, 300 and 400 °C": {"ωB97M-V": [-38.2, -29.6, -23.6], "PBE0-D3(BJ)": [-36.8, -28.6, -22.7], "r²SCAN-D4": [-36.3, -28.1, -22.3], "ωB97M(2)": [-38.4, -29.8, -23.8], "CCSD(T)": [-37.9, -29.4, -23.5]}}}}, "simulated_growth": {"about": "Simulated every 25 °C. Growth is the metal's atoms a nm² in the last cycle, and counts from 0.15. It's unlimited, as in chemical vapour deposition, if it's over 30 or if a dose of the precursor by itself still deposits over a quarter as much after 200 to 1,900 s of it, on the shared steps, which lack any traps or routes that this cycle's add. That deposit may then still be changing, by tenfold or more. What one reactant deposits otherwise is named at about that share, and etching is a net loss of the metal. Such rates assume an endless supply of gas. Self-limited growth needn't be saturated, since the cycle may clear the residues that stop a reactant by itself. A window is where growth is self-limited, the metal's share of the deposit is within 9 at.% of the film's, the precursor doesn't go on depositing with its residues, and no foreign solid is named. One is named only if it's favoured at the end of every dose (in unlimited growth, of the precursor's), among the elements and the incomplete set of compounds, nearly all binary, that were calculated. The face also has to hold over one atom a nm² of each of its foreign elements, even if only in whole ligands, so a solid may be favoured within a window too. Of several, the one that gains most for each of its atoms is named, though another may be more stable. Wherever growth passed those tests as self-limited, up to five cycles were also run with the precursor's dose 100 times as long, and likewise with that of any co-reactant with Al or Zn. The precursor's part of a deposit is its metal, and that co-reactant's is all the rest. Unless that part was then under 4.5 atoms a nm², or under 7.5 times the usual growth, whole runs followed with the dose 10 and 100 times as long, and one that swings gives its mean. A rise from one length to the next is steep if each usual dose's length adds over 0.15 atoms a nm², and over a quarter of the usual growth. Growth doesn't count as self-limited where that part passes 45 atoms a nm² (80 for the precursor on a metal, with a co-reactant of Si or B, or with one of Al or Zn where the precursor alone deposits under 0.15) with or after a steep rise, even if it then levels off. Where the hundredfold dose gave under 45, but over 13.5 and over 22.5 times the usual growth, a dose 1,000 times as long was run too, which counts only if its own rise is steep. All those runs start from the clean face, which a longer dose can poison sooner, so a rise can be missed. The amounts are given up to 400 °C, and not for the further runs. All four functionals put every checked deposition from a halide, a carbonyl or RuO4 too far uphill, by about half of its enthalpy's mean size, so a lack of growth, or etching, may be false even where they agree.", "doubt": "The precursor's carbon has no sink in the model's main runs, so any that stays shuts the face, and limits the growth by assumption. A lack of deposition by the precursor alone, or a window's upper end, is therefore no sign that it's stable. In the other limit, if its carbon can also become graphite with no barrier, which may be too easy, the precursor alone first goes on depositing at 175 °C in rev-vdW-DF2. Only bare C atoms and chains become graphite, so any other fragments can jam the face, and delay that by over 100 K. Growth counts as self-limited at 200 to 225 and 300 °C in rev-vdW-DF2; 225 to 325 °C in r²SCAN+rVV10; 275 to 425 °C in RPBE, though it's unlimited at a lower temperature. Only thresholds tell the two apart, so it may still rise in step with the dose. Whether rev-vdW-DF2 has a window rests on which adsorbates are assumed to crowd each other.", "rev-vdW-DF2": {"outcomes": {"50 to 150 °C": "no growth of Ir, with solid C favoured", "175 °C": "unlimited growth, with solid C favoured", "200 to 225 °C": "self-limited growth, with solid C favoured", "250 °C": "growth, with solid C favoured; the deposit rises steeply with a longer dose of Ir(Me-amd)(CO)2, to several layers", "275 °C": "growth; the deposit rises steeply with a longer dose of Ir(Me-amd)(CO)2, to several layers", "300 °C": "self-limited growth", "325 to 650 °C": "unlimited growth, with solid C favoured"}, "°C": [100, 150, 200, 250, 300, 350, 400], "Ir in a cycle": [0.019, 0.074, 0.62, 5.7, 23, 46, 180], "Ir from the precursor alone, with no sink for its carbon": [0.025, 0.022, 0.056, 0.21, 2.4, 26, 170], "Ir from the precursor alone, if its residues can form solids, and its carbon graphite, with no barrier": [0.025, 0.026, 0.55, 5.0, 35, 300, 1600], "atoms a nm² in a cycle with longer doses of Ir(Me-amd)(CO)2": {"200 °C": {"times as long": [1, 10, 100], "Ir": [0.62, 2.1, 11]}, "225 °C": {"times as long": [1, 10, 100], "Ir": [2.9, 8.5, 24]}, "250 °C": {"times as long": [1, 10, 100], "Ir": [5.7, 22, 53]}, "275 °C": {"times as long": [1, 10, 100], "Ir": [11, 40, 98]}, "300 °C": {"times as long": [1, 10, 100], "Ir": [23, 51, 240]}}, "C left in broken ligands by its first dose": [7.5, 12, 14, 8.9, 11, 11, 7.0], "at_150_°C_where_the_cycles_give_no_growth": {"left_on_each_nm2": {"N*": 5.6, "CHNC(CH3)NC*": 3.3, "CHCNCH*": 0.19, "CNH*": 0.056}, "most_limiting_step": "Ir(Me-amd)(CO)2* → Ir(CH3NC(CH3)NCH2)(CO)2* + H*, in the dose and purge of Ir(Me-amd)(CO)2. Its barrier on the bare face is 0.47 eV. Made ten times faster both ways, it raises the growth a few cycles later from 0.075 to 0.27, the most of 9 tried that pile up no residue. Over the last 20 of 200 more cycles the mean growth is 0.26 with that haste, and 0.084 without."}}, "r²SCAN+rVV10": {"outcomes": {"50 to 175 °C": "no growth of Ir, with solid C favoured", "200 °C": "unlimited growth, with solid C favoured", "225 to 250 °C": "self-limited growth, with solid C favoured", "275 to 325 °C": "self-limited growth", "350 to 650 °C": "unlimited growth, with solid C favoured"}, "°C": [100, 150, 200, 250, 300, 350, 400], "Ir in a cycle": [0.0074, 0.017, 0.21, 3.4, 7.2, 15, 36], "Ir from the precursor alone, with no sink for its carbon": [0.0091, 0.0076, 0.072, 0.11, 0.45, 3.7, 28], "Ir from the precursor alone, if its residues can form solids, and its carbon graphite, with no barrier": [0.0091, 0.008, 0.12, 1.4, 6.5, 52, 450], "atoms a nm² in a cycle with longer doses of Ir(Me-amd)(CO)2": {"225 °C": {"times as long": [1, 10, 100], "Ir": [0.69, 1.9, 8.7]}, "275 °C": {"times as long": [1, 10, 100], "Ir": [5.1, 14, 38]}, "300 °C": {"times as long": [1, 10, 100], "Ir": [7.2, 19, 55]}, "325 °C": {"times as long": [1, 10, 100], "Ir": [12, 24, 120]}}, "C left in broken ligands by its first dose": [8.1, 9.5, 15, 13, 7.8, 12, 8.5], "at_175_°C_where_the_cycles_give_no_growth": {"left_on_each_nm2": {"N*": 6.1, "CHNC(CH3)NC*": 3.6, "CHCNCH*": 0.13, "NH*": 0.07}, "most_limiting_step": "Ir(Me-amd)(CO)2* → Ir(CH3NC(CH3)NCH2)(CO)2* + H*, in the dose and purge of Ir(Me-amd)(CO)2. Its barrier on the bare face is 0.40 eV. Made ten times faster both ways, it raises the growth a few cycles later from 0.066 to 0.2, the most of 11 tried that pile up no residue. Over the last 20 of 200 more cycles the mean growth is 0.21 with that haste, and 0.069 without."}}, "optB88-vdW": {"outcomes": {"50 to 150 °C": "no growth of Ir, with solid C favoured", "175 to 200 °C": "unlimited growth, with solid C favoured", "225 to 250 °C": "growth, with solid C favoured; the deposit rises steeply with a longer dose of Ir(Me-amd)(CO)2, to several layers", "275 °C": "growth; the deposit rises steeply with a longer dose of Ir(Me-amd)(CO)2, to several layers", "300 to 650 °C": "unlimited growth, with solid C favoured"}, "°C": [100, 150, 200, 250, 300, 350, 400], "Ir in a cycle": [0.052, 0.13, 0.89, 9.5, 61, 150, 410], "Ir from the precursor alone, with no sink for its carbon": [0.03, 0.064, 0.26, 1.4, 19, 120, 400], "Ir from the precursor alone, if its residues can form solids, and its carbon graphite, with no barrier": [0.03, 0.079, 0.9, 8.7, 76, 370, 1100], "atoms a nm² in a cycle with longer doses of Ir(Me-amd)(CO)2": {"225 °C": {"times as long": [1, 10, 100], "Ir": [3.4, 16, 68]}, "250 °C": {"times as long": [1, 10, 100], "Ir": [9.5, 63, 220]}, "275 °C": {"times as long": [1, 10, 100], "Ir": [28, 160, 670]}}, "still_changing_in_the_last_cycle": "100 to 125 °C", "earlier_cycles_that_did_grow_where_the_last_doesn't,_if_ten_or_more": {"100 °C": 24, "125 °C": 20, "150 °C": 17}, "C left in broken ligands by its first dose": [7.2, 12, 13, 9.6, 10, 10, 5.7], "at_150_°C_where_the_cycles_give_no_growth": {"left_on_each_nm2": {"N*": 5.7, "CHNC(CH3)NC*": 3.2, "CNH*": 0.18, "CHCNCH*": 0.15}, "most_limiting_step": "Ir(Me-amd)(CO)2* → Ir(CH3NC(CH3)NCH2)(CO)2* + H*, in the dose and purge of Ir(Me-amd)(CO)2. Its barrier on the bare face is 0.52 eV. Made ten times faster both ways, it raises the growth a few cycles later from 0.13 to 0.51, the most of 12 tried that pile up no residue. Over the last 20 of 200 more cycles the mean growth is 0.41 with that haste, and 0.14 without."}}, "RPBE": {"outcomes": {"50 °C": "no growth of Ir", "75 to 175 °C": "no growth of Ir, with solid C favoured", "200 to 250 °C": "unlimited growth, with solid C favoured", "275 to 350 °C": "self-limited growth, with solid C favoured", "375 to 425 °C": "self-limited growth", "450 to 650 °C": "growth; the deposit rises steeply with a longer dose of Ir(Me-amd)(CO)2, to several layers"}, "°C": [100, 150, 200, 250, 300, 350, 400], "Ir in a cycle": [0.0081, 0.035, 0.22, 0.37, 0.7, 1.3, 2.8], "Ir from the precursor alone, with no sink for its carbon": [0, 0.019, 0.15, 0.12, 0.051, 0.049, 0.048], "Ir from the precursor alone, if its residues can form solids, and its carbon graphite, with no barrier": [0, 0.019, 0.22, 0.42, 1.0, 0.14, 0.14], "atoms a nm² in a cycle with longer doses of Ir(Me-amd)(CO)2": {"275 °C": {"times as long": [1, 10, 100, 1000], "Ir": [0.52, 2.5, 14, 72]}, "300 °C": {"times as long": [1, 10, 100, 1000], "Ir": [0.7, 3.2, 17, 80]}, "325 °C": {"times as long": [1, 10, 100], "Ir": [0.97, 4.2, 21]}, "350 °C": {"times as long": [1, 10, 100], "Ir": [1.3, 5.7, 26]}, "375 °C": {"times as long": [1, 10, 100], "Ir": [1.7, 7.3, 32]}, "400 °C": {"times as long": [1, 10, 100], "Ir": [2.8, 9.4, 38]}}, "still_changing_in_the_last_cycle": "200 °C", "C left in broken ligands by its first dose": [0.17, 0.79, 1.4, 1.4, 1.7, 1.2, 0.97], "at_175_°C_where_the_cycles_give_no_growth": {"left_on_each_nm2": {"CO*": 2.8, "N*": 1.3, "CNH*": 0.39, "CH*": 0.38}, "most_limiting_step": "None was confirmed. Making CO* → CO(g) ten times faster both ways raises the growth a few cycles later from 0.15 to 0.44, the most of 9 tried that pile up no residue, but that gain fades. Over the last 20 of 200 more cycles the mean growth is 0.16 with that haste, and 0.14 without. No other step was followed so long."}}, "rev-vdW-DF2, if every adsorbate crowds every other": {"50 °C": "no growth of Ir", "75 to 100 °C": "no growth of Ir, with solid C favoured", "125 to 650 °C": "unlimited growth, with solid C favoured"}}, "one_simulated_cycle": {"about": "Cycle 5 of rev-vdW-DF2's simulation at 300 °C, on each nm². Only the largest amounts are given.", "doses": [{"dose": "Ir(Me-amd)(CO)2", "gases_given_off_less_taken_up": {"CO(g)": 46, "H2(g)": 27, "Ir(Me-amd)(CO)2(g)": -23, "CH3NC(CH3)NCH2(g)": 14, "CH3CN(g)": 8.9, "HCN(g)": 8.5}, "left_after_its_purge": {"N*": 3.5, "CHCNCH*": 2.0, "C*": 1.3, "CH*": 1.2, "CN*": 0.59}}, {"dose": "NH3", "gases_given_off_less_taken_up": {"H2(g)": 13, "NH3(g)": -9.9, "HCN(g)": 9.3, "N2(g)": 0.49}, "left_after_its_purge": {"N*": 5.8}}]}, "simulated_window_up_to_400_°C": {"rev-vdW-DF2": "300 °C", "r²SCAN+rVV10": "275 to 325 °C", "optB88-vdW": "none", "RPBE": "375 to 400 °C", "agreement": "The functionals disagree on whether there is one.", "rev-vdW-DF2, if every adsorbate crowds every other": "none", "what the precursor's own deposition leaves of each window if its carbon can also become graphite with no barrier": {"rev-vdW-DF2": "none", "r²SCAN+rVV10": "none", "RPBE": "375 to 400 °C"}, "caveat": "Within rev-vdW-DF2's window, a long dose of the precursor by itself favours solid C. It might go on decomposing on that solid, which the model can't show, so a real window may end far lower.", "solids_within_a_cycle": "At 300 °C rev-vdW-DF2 favours solid C after Ir(Me-amd)(CO)2, by 0.97 eV an atom. The model keeps such atoms on top, for another dose to remove, so a real film may be less pure, or that solid.", "self-limited growth, without the window's other conditions": {"rev-vdW-DF2": "200 to 225 and 300 °C", "r²SCAN+rVV10": "225 to 325 °C", "optB88-vdW": "none", "RPBE": "275 to 400 °C"}}}